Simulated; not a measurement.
{"formula": "Ba3YRu2O9", "space_group": "P-3m1", "property": "magnetic ordering temperature, exchange couplings and magnons", "method": {"name": "r²SCAN linear response, with a classical Monte Carlo", "program": "The DFT code and UppASD 6.0.2", "known_error": "Our tests had too few crystals with such spins to give its error, but a weak ferromagnet's temperature can be over ten times too high."}, "notes": ["These values belong to the calculated collinear order, which may well not be the real one, and another order would have others.", "The spins are turned slightly, with all the electrons free to relax, and the energy is mapped on E = −Σ J e·e over pairs of unit vectors, so a positive J favours parallel spins.", "The response is on a k-mesh of 525 points, with 162 empty bands and a smearing of 0.1 eV.", "The model leaves out anisotropy, which can hold a collinear order against a small gain.", "The Curie–Weiss temperature is much rougher than an ordering temperature, and can have the wrong sign where couplings compete.", "A coupling's neighbours are the number of such pairs that an atom of its first site has, on average.", "An element's sites are numbered as they come in the structure.", "The remaining notes are on the crystal's structure and ground state.", "Without a U, r²SCAN can turn an insulating oxide or halide with moments into a metal.", "r²SCAN can give a metal moments that are too large, or that the real one lacks, and can choose the wrong order."], "caution": "Some of these results are doubtful; see the notes after them.", "values": {"curie_temperature_K": null, "mean_field_temperature_K": 141, "curie_weiss_temperature_K": 140, "model_keeps_the_order": false, "magnon_bandwidth_meV": null, "mean_spins_with_what_they_induce_μB": {"Ru": 2.49}, "chief_couplings": [{"pair": "Ru–Ru", "distance_Å": 4.08, "neighbours": 3, "J_meV": 8.2}, {"pair": "Ru–Ru", "distance_Å": 5.82, "neighbours": 6, "J_meV": 3.1}, {"pair": "Ru–Ru", "distance_Å": 5.9, "neighbours": 3, "J_meV": 2.0}, {"pair": "Ru–Ru", "distance_Å": 8.29, "neighbours": 3, "J_meV": 0.48}, {"pair": "Ru–Ru", "distance_Å": 9.18, "neighbours": 6, "J_meV": -1.8}, {"pair": "Ru–Ru", "distance_Å": 9.23, "neighbours": 12, "J_meV": -0.6}]}, "structure": {"cell": {"a": 5.817, "c": 7.165}, "sites": [["Ba", "1a", 0, 0, 0], ["Ba", "2d", "1/3", "2/3", 0.3237], ["Y", "1b", 0, 0, 0.5], ["Ru", "2d", "1/3", "2/3", 0.8386], ["O", "3e", 0.5, 0, 0], ["O", "6i", 0.1768, 0.8232, 0.6822]], "relaxed_in": "r²SCAN", "starting_structure": "a calculated one from the Alexandria database"}, "ground_state": {"method": "r²SCAN", "program": "dft", "energy_above_hull_meV_per_atom": 11, "magnetic_order": "ferromagnetic", "kind_of_order_is_decided_in_this_method": false}, "notes_on_the_results": {"notes": ["An oxide or a halide without a gap is often a false metal, whose couplings can be far from the real crystal's.", "In this calculation it is a metal. The moments on O1 (0.22 μB) and O2 (0.11 μB) count as induced, and not as spins.", "All of one atom's couplings add up to: Ru +36.2 meV. The model fades them out between 7 and 14 Å, and each sum is of the faded ones, though the chief couplings are given whole.", "Cooled in UppASD, the model ends in a spiral with a period of about 43 Å, 0.07 meV per spin below this order. That gain is 0.4% of the cooled state's energy. In that state the Ru–Ru pairs at 5.90 Å that are parallel in this order have a mean cosine of +0.73, and the Ru–Ru pairs at 9.23 Å that are parallel in this order have a mean cosine of +0.50.", "In a classical Monte Carlo (UppASD) the cooled state orders at 64 K, against 141 K in mean field. Since that state isn't the collinear order that was calculated, only the mean-field figure, which is nearly the same for both, is given as a value. The order's stiffness depends on distant couplings, which fade out of the model between 7 and 14 Å, so the Monte Carlo's figure is rough.", "The remaining notes are on the crystal's structure and ground state.", "The crystal lies 11 meV per atom above another structure of this formula, one from the Materials Project in space group P6_3/mmc.", "The magnetic order is undecided, since the lowest states are too close to rank with confidence.", "The Ru ions lie on a symmetry axis and, by a rough count from the net moment, may have their d level partly filled, and no run started from a Jahn–Teller distortion that alternates from ion to ion. So r²SCAN could have missed a gap that needs such a distortion, or an order of the orbitals or charges.", "The ground state leaves out spin–orbit coupling, which is strong on Ru, and can change or remove the moments, and with them the order and any gap."]}, "run_times": {"this_property": ["r²SCAN single point (15 atoms, 100 k-points, spin-polarised, light settings): 10 s on 4 vCPUs (AMD EPYC).", "r²SCAN single point with exchange couplings (15 atoms, 525 k-points, spin-polarised): 14 min on 16 vCPUs (AMD EPYC).", "UppASD, classical Heisenberg Monte Carlo temperature scan with the model's ground state (2 spins and 113 couplings per cell, supercells of some thousands of spins): 27 s on 16 vCPUs (AMD EPYC).", "Together these used 3.8 vCPU-hours."]}}